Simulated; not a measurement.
{"material": "PtGe on GaP(110)", "family": "semiconductors under one contact", "design": {"semiconductor": "GaP", "face": "(110)", "contact": "PtGe"}, "name": "PtGe on GaP(110)", "semiconductor": "GaP", "semiconductor_face": "(110)", "contact": "PtGe", "contact_structure": "MnP type", "contact_space_group": "Pnma", "spin": "none, so any magnetic order is left out", "terminating_element": null, "segregated_element": null, "method": "Periodic cells of alternating semiconductor and contact, each with two interfaces and its own orientation of the contact, which takes the strain. The learned potential PET-MAD chose each cell's endings and arrangement. Our DFT code then relaxed all but the semiconductor's middle in r²SCAN (PAW, 480 eV). A barrier joins r²SCAN's Fermi level to the bulk's HSE06 band edges through the electrostatic potential in that middle, with spin–orbit coupling in the valence edge. It and the interface energy are means of the cell's two interfaces. The interface energy is against the bulk semiconductor and the strained contact, whose strain energy is the learned potential's, at the chemical potentials given, which are in the middle of any range that is left free, and against the pure element for any added atoms. That with no reservoir has each cell at the potentials that favour it least, of those that the two crystals allow. A relaxation has settled once its forces are under 0.12 eV/Å and the next step promises under 0.03 eV, or once they are under 0.35 eV/Å and two steps have gained under 0.03 eV.", "check_against_measurements": {"summary": "The calculated electron barriers were compared with 84 published values, for cleanly laid metals and a few silicides on 16 semiconductors, and their difference between two semiconductors under one contact was 0.42 eV off (root mean square), or 0.38 eV without two partly finished cases. Diamond, SiC, GaN and ZnO were then set aside, as their barriers had been 0.6 to 1.2 eV off in separate checks of changing the contact, and on the other eleven it was 0.30 eV off, against 0.58 eV for predicting none, with barriers that were 0.16 eV too low on average, and nearly 0.4 eV on ZnS, ZnTe and CdTe. The difference between two contacts on one III–V crystal was worse than predicting none, and so was that between two nitrides or other such compounds on Si or Ge. On Ge, counting a later comparison, six of the seven contacts that were calculated under 0.35 eV measure 0.49 to 0.60. The ordered alloys, InAs, GaSb, AlSb, AlP, BP, BAs, BeTe, CdSe, the polar faces of CdS, compound contacts on any of these but Si and Ge, hole barriers, interface energies and the effect of changing the face are unchecked.", "properties": {"electron barrier": {"bar": "missed, with an error in a change of 0.42 eV, against a bar of 0.40 and 1.50 for predicting no change, once two partly finished cases are counted", "least_change_taken_as_resolved": "0.45 eV"}}, "failed": {"a barrier's change between two contacts on one III–V crystal": "an error in a change of 0.22 eV, against a bar of 0.40 and 0.17 for predicting no change", "a barrier's change between two nitrides or other such compounds on Si or Ge": "an error in a change of 0.36 eV, against a bar of 0.40 and 0.26 for predicting no change"}}, "notes": ["every interface is clean and at 0 K; the search lets the outer 3 to 4 Å of each crystal mix, which for a reactive metal can take up most or all of the contact, as that may be only 11 Å thick", "the search is short and can miss the lowest arrangement, and the barriers have no image lowering or band bending", "the k-mesh is shifted to leave out the zone's centre, so states at a band's very edge aren't sampled; a negative barrier means that the Fermi level lies in the band, and its size is rough", "VASP supplied the band edges' small steps from the k-mesh to the true extrema, and the spin–orbit shift"], "electron_barrier_eV": 1.59, "hole_barrier_eV": 0.64, "hse06_band_gap_eV": 2.23, "interface_energy_J_per_m2": 0.67, "interface_energy_with_no_reservoir_J_per_m2": 0.91, "values_are": "means over the cells", "cells_without_a_result": 0, "barrier_standard_error_eV": 0.16, "barrier_standard_error_is": "from these cells' scatter", "chemical_potentials_against_the_elements_eV": {"Ga": -0.53, "P": -0.53, "Pt": -0.47, "Ge": -0.47}, "cells": [{"contact_face": "(001)", "contact_strains_percent": [3.8, -5.6], "area_angstrom2": 42.0, "formula": "Ga26Ge20P26Pt20", "electron_barrier_eV": 1.92, "hole_barrier_eV": 0.32, "interface_energy_J_per_m2": 0.5, "k_mesh": [4, 4, 1], "largest_force_eV_per_angstrom": 0.047, "relaxation_settled": true, "thickest_mixed_layer_angstrom": 0.0, "contact_atoms": 40, "contact_atoms_over_3.6_angstrom_from_the_semiconductors": 28, "structure_from_the_learned_potential": {"lattice_angstrom": [[3.854, 5.45, 0.0], [-3.854, 5.45, 0.0], [-0.021, -2.748, 41.247]], "species": ["Ge", "Ge", "Ge", "Ge", "Pt", "Pt", "Pt", "Pt", "Ge", "Ge", "Ga", "Ga", "P", "P", "P", "P", "Ga", "Ga", "Ga", "Ga", "P", "P", "Ga", "P", "Ga", "P", "Ga", "P", "Ga", "P", "Ga", "P", "Ga", "P", "Ga", "P", "Ga", "P", "Ga", "P", "Ga", "P", "Ga", "P", "Ga", "P", "Ga", "P", "Ga", "P", "P", "P", "Ga", "Ga", "Ga", "Ga", "P", "P", "P", "P", "Ga", "Ga", "Ge", "Ge", "Pt", "Pt", "Pt", "Pt", "Ge", "Ge", "Ge", "Ge", "Pt", "Pt", "Pt", "Pt", "Ge", "Ge", "Ge", "Ge", "Pt", "Pt", "Pt", "Pt", "Ge", "Ge", "Ge", "Ge", "Pt", "Pt", "Pt", "Pt"], "cartesian_positions_angstrom": [[-1.914, 5.984, -16.424], [1.94, 5.984, -16.424], [0.015, 2.691, -15.208], [0.015, 8.141, -15.208], [-1.913, 4.249, -14.718], [1.941, 4.249, -14.718], [1.94, 6.939, -13.977], [-1.914, 6.939, -13.977], [0.015, 10.842, -13.325], [0.015, 5.392, -13.325], [1.937, 8.118, -11.747], [-1.917, 8.118, -11.747], [0.01, 4.053, -11.438], [0.011, 9.503, -11.438], [-1.919, 6.836, -9.683], [1.935, 6.836, -9.683], [0.009, 5.483, -9.583], [0.008, 10.933, -9.583], [-1.921, 8.18, -7.74], [1.933, 8.18, -7.74], [0.006, 4.093, -7.682], [0.006, 9.542, -7.682], [0.004, 0.008, -5.771], [-1.924, 6.82, -5.79], [0.004, 5.458, -5.771], [1.93, 6.82, -5.79], [1.927, 2.725, -3.854], [0.0, 9.538, -3.854], [-1.927, 2.725, -3.854], [0.0, 4.088, -3.854], [0.0, 0.0, -1.927], [-1.927, 6.812, -1.927], [0.0, 5.45, -1.927], [1.927, 6.812, -1.927], [-1.927, 8.175, 0.0], [0.0, 9.538, 0.0], [-1.927, 2.725, 0.0], [0.0, 4.088, 0.0], [0.0, 0.0, 1.927], [-1.927, 6.812, 1.927], [0.0, 5.45, 1.927], [1.927, 6.812, 1.927], [1.927, 2.725, 3.854], [0.0, 9.538, 3.854], [-1.927, 2.725, 3.854], [0.0, 4.088, 3.854], [-0.002, 0.005, 5.773], [-1.93, 6.817, 5.789], [-0.003, 5.455, 5.773], [1.924, 6.816, 5.788], [-0.006, 4.085, 7.68], [-0.006, 9.535, 7.68], [-1.933, 8.174, 7.742], [1.921, 8.174, 7.741], [-0.007, 5.472, 9.583], [-0.008, 10.922, 9.582], [1.919, 6.826, 9.682], [-1.935, 6.824, 9.682], [-0.01, 4.038, 11.433], [-0.01, 9.488, 11.433], [-1.937, 8.102, 11.748], [1.917, 8.102, 11.748], [-0.007, 10.82, 13.322], [-0.007, 5.37, 13.322], [-1.936, 6.916, 13.975], [1.918, 6.916, 13.975], [1.912, 4.224, 14.715], [-1.941, 4.224, 14.715], [-0.01, 8.118, 15.207], [-0.01, 2.668, 15.207], [-1.936, 5.961, 16.422], [1.917, 5.961, 16.422], [-0.013, 4.309, 17.245], [-0.013, 9.759, 17.245], [-0.011, 1.594, 17.674], [-0.011, 7.044, 17.674], [1.917, 3.18, 18.461], [-1.937, 3.18, 18.461], [-0.009, 10.844, 19.598], [-0.009, 5.394, 19.598], [-1.936, 6.978, 20.397], [1.917, 6.978, 20.397], [-1.937, 4.253, 20.85], [1.917, 4.253, 20.85], [-0.008, 2.668, 21.649], [-0.008, 8.118, 21.649], [-1.933, 5.905, 22.787], [1.92, 5.905, 22.787], [-0.011, 4.32, 23.571], [-0.011, 9.77, 23.571], [-0.006, 1.584, 24.003], [-0.006, 7.034, 24.003]]}, "structure_relaxed_in_r2scan": {"lattice_angstrom": [[3.854, 5.45, 0.0], [-3.854, 5.45, 0.0], [-0.017, -2.699, 41.138]], "species": ["Ge", "Ge", "Ge", "Ge", "Pt", "Pt", "Pt", "Pt", "Ge", "Ge", "Ga", "Ga", "P", "P", "P", "P", "Ga", "Ga", "Ga", "Ga", "P", "P", "Ga", "P", "Ga", "P", "Ga", "P", "Ga", "P", "Ga", "P", "Ga", "P", "Ga", "P", "Ga", "P", "Ga", "P", "Ga", "P", "Ga", "P", "Ga", "P", "Ga", "P", "Ga", "P", "P", "P", "Ga", "Ga", "Ga", "Ga", "P", "P", "P", "P", "Ga", "Ga", "Ge", "Ge", "Pt", "Pt", "Pt", "Pt", "Ge", "Ge", "Ge", "Ge", "Pt", "Pt", "Pt", "Pt", "Ge", "Ge", "Ge", "Ge", "Pt", "Pt", "Pt", "Pt", "Ge", "Ge", "Ge", "Ge", "Pt", "Pt", "Pt", "Pt"], "cartesian_positions_angstrom": [[-1.922, 6.008, -16.456], [1.932, 6.008, -16.456], [0.005, 2.653, -15.196], [0.005, 8.103, -15.196], [-1.921, 4.249, -14.78], [1.932, 4.249, -14.78], [1.932, 6.929, -13.964], [-1.922, 6.929, -13.964], [0.005, 10.824, -13.339], [0.005, 5.374, -13.339], [1.931, 8.089, -11.73], [-1.923, 8.089, -11.731], [0.004, 4.043, -11.444], [0.004, 9.493, -11.445], [-1.924, 6.833, -9.671], [1.93, 6.832, -9.671], [0.003, 5.481, -9.578], [0.004, 10.931, -9.578], [-1.924, 8.181, -7.732], [1.929, 8.182, -7.732], [0.003, 4.095, -7.687], [0.002, 9.545, -7.687], [0.001, 0.006, -5.77], [-1.925, 6.824, -5.792], [0.002, 5.456, -5.77], [1.928, 6.824, -5.792], [1.927, 2.725, -3.854], [0.0, 9.538, -3.854], [-1.927, 2.725, -3.854], [0.0, 4.088, -3.854], [0.0, 0.0, -1.927], [-1.927, 6.812, -1.927], [0.0, 5.45, -1.927], [1.927, 6.812, -1.927], [-1.927, 8.175, 0.0], [0.0, 9.538, 0.0], [-1.927, 2.725, 0.0], [0.0, 4.088, 0.0], [0.0, 0.0, 1.927], [-1.927, 6.812, 1.927], [0.0, 5.45, 1.927], [1.927, 6.812, 1.927], [1.927, 2.725, 3.854], [0.0, 9.538, 3.854], [-1.927, 2.725, 3.854], [0.0, 4.088, 3.854], [-0.004, 0.005, 5.773], [-1.93, 6.823, 5.794], [-0.003, 5.455, 5.773], [1.924, 6.824, 5.795], [-0.004, 4.094, 7.693], [-0.006, 9.545, 7.693], [-1.932, 8.18, 7.737], [1.922, 8.181, 7.738], [-0.007, 5.481, 9.585], [-0.006, 10.931, 9.586], [1.92, 6.833, 9.678], [-1.934, 6.834, 9.679], [-0.009, 4.047, 11.456], [-0.009, 9.497, 11.457], [-1.936, 8.091, 11.741], [1.918, 8.091, 11.741], [-0.01, 10.83, 13.353], [-0.01, 5.38, 13.353], [-1.937, 6.937, 13.979], [1.917, 6.937, 13.979], [1.917, 4.258, 14.796], [-1.937, 4.258, 14.796], [-0.01, 8.114, 15.216], [-0.01, 2.664, 15.216], [-1.937, 6.02, 16.473], [1.916, 6.02, 16.473], [-0.011, 4.263, 17.219], [-0.011, 9.713, 17.219], [-0.011, 1.532, 17.842], [-0.011, 6.982, 17.842], [1.916, 3.233, 18.428], [-1.938, 3.233, 18.428], [-0.011, 10.724, 19.607], [-0.011, 5.274, 19.607], [-1.938, 6.999, 20.243], [1.916, 6.999, 20.243], [-1.938, 4.275, 20.916], [1.916, 4.275, 20.916], [-0.011, 2.552, 21.551], [-0.011, 8.002, 21.551], [-1.938, 5.964, 22.73], [1.916, 5.964, 22.73], [-0.012, 4.264, 23.313], [-0.012, 9.714, 23.313], [-0.011, 1.546, 23.939], [-0.011, 6.996, 23.939]]}}, {"contact_face": "(001)", "contact_strains_percent": [3.8, -5.6], "area_angstrom2": 63.0, "formula": "Ga45Ge24P45Pt30", "electron_barrier_eV": 1.46, "hole_barrier_eV": 0.78, "interface_energy_J_per_m2": 0.77, "k_mesh": [4, 4, 1], "largest_force_eV_per_angstrom": 0.113, "relaxation_settled": true, "thickest_mixed_layer_angstrom": 0.0, "contact_atoms": 54, "contact_atoms_over_3.6_angstrom_from_the_semiconductors": 36, "structure_from_the_learned_potential": {"lattice_angstrom": [[3.854, 5.45, 0.0], [-7.707, 5.45, 0.0], [1.257, -0.943, 43.603]], "species": ["Pt", "Pt", "Pt", "Ge", "Ge", "Ge", "Ge", "Ge", "Ge", "Pt", "Pt", "Pt", "Pt", "Pt", "Pt", "P", "Ga", "Ga", "P", "P", "Ga", "Ga", "P", "Ga", "Ga", "P", "P", "P", "Ga", "P", "P", "Ga", "Ga", "Ga", "Ga", "Ga", "P", "P", "P", "Ga", "P", "Ga", "P", "Ga", "P", "Ga", "P", "Ga", "P", "Ga", "P", "Ga", "P", "Ga", "P", "Ga", "P", "Ga", "P", "Ga", "P", "Ga", "P", "Ga", "P", "Ga", "P", "Ga", "P", "Ga", "P", "Ga", "P", "Ga", "P", "Ga", "P", "Ga", "P", "Ga", "P", "P", "P", "P", "Ga", "Ga", "Ga", "Ga", "Ga", "P", "P", "Ga", "P", "P", "P", "Ga", "Ga", "P", "Ga", "Ga", "P", "P", "Ga", "Ga", "P", "Pt", "Pt", "Pt", "Pt", "Pt", "Pt", "Ge", "Ge", "Ge", "Ge", "Ge", "Ge", "Pt", "Pt", "Pt", "Pt", "Pt", "Pt", "Ge", "Ge", "Ge", "Ge", "Ge", "Ge", "Pt", "Pt", "Pt", "Pt", "Pt", "Pt", "Ge", "Ge", "Ge", "Ge", "Ge", "Ge", "Pt", "Pt", "Pt"], "cartesian_positions_angstrom": [[-1.581, 3.998, -18.609], [3.536, 5.781, -18.455], [-2.86, 7.524, -18.413], [-2.28, 9.83, -17.46], [0.394, 2.63, -17.41], [-0.844, 6.224, -17.373], [-4.305, 6.834, -16.296], [-2.557, 3.534, -16.343], [2.192, 5.109, -16.273], [-4.645, 4.377, -15.438], [-3.449, 9.15, -15.324], [-0.909, 2.114, -15.303], [1.683, 2.876, -15.204], [0.34, 6.608, -15.144], [-2.263, 5.77, -15.117], [-1.679, 7.898, -14.172], [-0.222, 4.34, -14.086], [-3.831, 10.786, -13.425], [-5.836, 6.859, -13.379], [1.904, 6.699, -13.354], [-3.944, 5.485, -13.292], [-1.879, 8.257, -11.718], [-0.022, 4.09, -11.664], [-1.896, 2.7, -11.502], [-5.83, 8.181, -11.467], [-3.864, 9.488, -11.482], [-3.788, 4.107, -11.442], [-1.905, 6.853, -9.751], [-0.012, 5.462, -9.718], [1.933, 6.783, -9.596], [-5.786, 6.807, -9.565], [-3.84, 10.883, -9.588], [-3.83, 5.502, -9.567], [-1.904, 8.184, -7.762], [-1.92, 2.718, -7.692], [-5.79, 8.187, -7.676], [-0.009, 4.1, -7.752], [-3.833, 4.1, -7.681], [-3.846, 9.521, -7.678], [-3.846, 5.463, -5.766], [-1.917, 6.823, -5.81], [-7.7, 5.449, -5.77], [-5.782, 6.814, -5.764], [-0.003, 5.446, -5.798], [-1.924, 1.355, -5.771], [-1.927, 8.175, -3.854], [-3.854, 4.088, -3.854], [-5.781, 8.175, -3.854], [-3.854, 9.538, -3.854], [-1.927, 2.725, -3.854], [0.0, 4.088, -3.854], [-3.854, 5.45, -1.927], [-1.927, 6.812, -1.927], [-7.708, 5.45, -1.927], [-5.781, 6.812, -1.927], [0.0, 5.45, -1.927], [-1.927, 1.362, -1.927], [-1.927, 8.175, 0.0], [-3.854, 4.088, 0.0], [-5.781, 8.175, 0.0], [-3.854, 9.538, 0.0], [-1.927, 2.725, 0.0], [0.0, 4.088, 0.0], [-3.854, 5.45, 1.927], [-1.927, 6.812, 1.927], [-7.708, 5.45, 1.927], [-5.781, 6.812, 1.927], [0.0, 5.45, 1.927], [-1.927, 1.362, 1.927], [-1.927, 8.175, 3.854], [-3.854, 4.088, 3.854], [-5.781, 8.175, 3.854], [-3.854, 9.538, 3.854], [-1.927, 2.725, 3.854], [0.0, 4.088, 3.854], [-3.853, 5.446, 5.771], [-1.935, 6.81, 5.762], [-7.718, 5.443, 5.8], [-5.784, 6.801, 5.769], [0.001, 5.459, 5.768], [-1.924, 1.37, 5.809], [-3.859, 4.064, 7.676], [0.008, 4.092, 7.68], [-3.876, 9.542, 7.75], [-1.948, 8.181, 7.676], [-5.786, 8.161, 7.694], [-1.917, 2.726, 7.765], [0.006, 5.491, 9.569], [-3.858, 5.424, 9.587], [-1.95, 6.796, 9.562], [-5.793, 6.771, 9.594], [-3.886, 10.9, 9.72], [1.931, 6.842, 9.752], [0.043, 4.092, 11.441], [-3.887, 4.026, 11.478], [-1.997, 8.166, 11.467], [-5.773, 8.133, 11.501], [-3.898, 9.522, 11.662], [-1.903, 2.794, 11.721], [-0.112, 5.466, 13.295], [-5.83, 6.678, 13.353], [-2.004, 6.844, 13.377], [-3.853, 5.319, 13.424], [-4.096, 9.777, 14.086], [-1.707, 2.434, 14.175], [1.569, 5.753, 15.119], [0.312, 1.143, 15.144], [-2.194, 8.305, 15.205], [-4.784, 7.545, 15.3], [-3.474, 3.689, 15.323], [-0.812, 4.356, 15.441], [1.278, 3.516, 16.345], [-5.541, 5.091, 16.268], [-0.478, 6.815, 16.297], [2.98, 6.202, 17.375], [-3.49, 8.053, 17.408], [-2.304, 4.36, 17.461], [0.962, 7.51, 18.41], [-4.2, 5.758, 18.455], [2.25, 3.97, 18.616], [-2.881, 10.258, 18.593], [-0.321, 3.029, 18.472], [-1.636, 6.655, 18.588], [-0.904, 8.919, 19.583], [-6.104, 7.114, 19.592], [0.294, 5.288, 19.591], [-4.166, 9.82, 20.781], [-1.624, 2.561, 20.663], [-2.986, 6.164, 20.718], [-2.25, 8.426, 21.807], [0.3, 1.203, 21.786], [-0.992, 4.848, 21.783], [-4.834, 7.554, 21.838], [1.585, 5.752, 21.791], [-3.546, 3.905, 21.805], [-5.536, 5.252, 22.882], [0.943, 3.484, 22.823], [-0.333, 7.082, 22.937], [-3.461, 8.005, 24.031], [2.876, 6.197, 24.01], [-2.272, 4.369, 23.998], [-4.203, 5.737, 25.02], [2.254, 3.895, 25.005], [0.963, 7.56, 25.128]]}, "structure_relaxed_in_r2scan": {"lattice_angstrom": [[3.854, 5.45, 0.0], [-7.707, 5.45, 0.0], [1.247, -0.939, 43.626]], "species": ["Pt", "Pt", "Pt", "Ge", "Ge", "Ge", "Ge", "Ge", "Ge", "Pt", "Pt", "Pt", "Pt", "Pt", "Pt", "P", "Ga", "Ga", "P", "P", "Ga", "Ga", "P", "Ga", "Ga", "P", "P", "P", "Ga", "P", "P", "Ga", "Ga", "Ga", "Ga", "Ga", "P", "P", "P", "Ga", "P", "Ga", "P", "Ga", "P", "Ga", "P", "Ga", "P", "Ga", "P", "Ga", "P", "Ga", "P", "Ga", "P", "Ga", "P", "Ga", "P", "Ga", "P", "Ga", "P", "Ga", "P", "Ga", "P", "Ga", "P", "Ga", "P", "Ga", "P", "Ga", "P", "Ga", "P", "Ga", "P", "P", "P", "P", "Ga", "Ga", "Ga", "Ga", "Ga", "P", "P", "Ga", "P", "P", "P", "Ga", "Ga", "P", "Ga", "Ga", "P", "P", "Ga", "Ga", "P", "Pt", "Pt", "Pt", "Pt", "Pt", "Pt", "Ge", "Ge", "Ge", "Ge", "Ge", "Ge", "Pt", "Pt", "Pt", "Pt", "Pt", "Pt", "Ge", "Ge", "Ge", "Ge", "Ge", "Ge", "Pt", "Pt", "Pt", "Pt", "Pt", "Pt", "Ge", "Ge", "Ge", "Ge", "Ge", "Ge", "Pt", "Pt", "Pt"], "cartesian_positions_angstrom": [[-1.56, 3.962, -18.63], [3.542, 5.758, -18.4], [-2.84, 7.44, -18.356], [-2.276, 9.821, -17.456], [0.4, 2.609, -17.404], [-0.787, 6.207, -17.367], [-4.336, 6.781, -16.302], [-2.5, 3.575, -16.362], [2.212, 5.125, -16.263], [-4.612, 4.271, -15.449], [-3.441, 9.116, -15.308], [-0.9, 2.161, -15.288], [1.696, 2.888, -15.203], [0.351, 6.592, -15.133], [-2.259, 5.805, -15.086], [-1.71, 7.898, -14.133], [-0.226, 4.361, -14.079], [-3.846, 10.78, -13.436], [-5.861, 6.852, -13.375], [1.909, 6.716, -13.361], [-3.97, 5.473, -13.339], [-1.886, 8.261, -11.704], [-0.04, 4.094, -11.66], [-1.913, 2.701, -11.498], [-5.845, 8.184, -11.472], [-3.876, 9.488, -11.483], [-3.799, 4.121, -11.463], [-1.908, 6.855, -9.748], [-0.021, 5.459, -9.711], [1.922, 6.785, -9.6], [-5.796, 6.805, -9.58], [-3.856, 10.88, -9.594], [-3.835, 5.504, -9.584], [-1.91, 8.184, -7.763], [-1.927, 2.717, -7.694], [-5.794, 8.181, -7.682], [-0.012, 4.097, -7.752], [-3.838, 4.103, -7.695], [-3.853, 9.522, -7.682], [-3.849, 5.457, -5.772], [-1.922, 6.824, -5.808], [-7.705, 5.447, -5.772], [-5.783, 6.813, -5.766], [-0.008, 5.443, -5.8], [-1.928, 1.357, -5.772], [-1.927, 8.175, -3.854], [-3.854, 4.088, -3.854], [-5.781, 8.175, -3.854], [-3.854, 9.538, -3.854], [-1.927, 2.725, -3.854], [0.0, 4.088, -3.854], [-3.854, 5.45, -1.927], [-1.927, 6.812, -1.927], [-7.708, 5.45, -1.927], [-5.781, 6.812, -1.927], [0.0, 5.45, -1.927], [-1.927, 1.362, -1.927], [-1.927, 8.175, 0.0], [-3.854, 4.088, 0.0], [-5.781, 8.175, 0.0], [-3.854, 9.538, 0.0], [-1.927, 2.725, 0.0], [0.0, 4.088, 0.0], [-3.854, 5.45, 1.927], [-1.927, 6.812, 1.927], [-7.708, 5.45, 1.927], [-5.781, 6.812, 1.927], [0.0, 5.45, 1.927], [-1.927, 1.362, 1.927], [-1.927, 8.175, 3.854], [-3.854, 4.088, 3.854], [-5.781, 8.175, 3.854], [-3.854, 9.538, 3.854], [-1.927, 2.725, 3.854], [0.0, 4.088, 3.854], [-3.856, 5.445, 5.772], [-1.934, 6.81, 5.764], [-7.719, 5.44, 5.8], [-5.786, 6.804, 5.771], [0.0, 5.455, 5.772], [-1.926, 1.372, 5.807], [-3.86, 4.066, 7.679], [0.008, 4.098, 7.693], [-3.873, 9.541, 7.75], [-1.949, 8.176, 7.681], [-5.788, 8.162, 7.694], [-1.918, 2.728, 7.763], [0.008, 5.496, 9.582], [-3.866, 5.422, 9.591], [-1.953, 6.798, 9.578], [-5.795, 6.777, 9.598], [-3.885, 10.901, 9.71], [1.935, 6.846, 9.746], [0.04, 4.11, 11.458], [-3.89, 4.027, 11.478], [-2.006, 8.175, 11.471], [-5.779, 8.14, 11.498], [-3.909, 9.536, 11.657], [-1.899, 2.801, 11.703], [-0.127, 5.465, 13.33], [-5.823, 6.695, 13.354], [-2.022, 6.84, 13.373], [-3.862, 5.32, 13.427], [-4.075, 9.819, 14.073], [-1.728, 2.439, 14.136], [1.575, 5.794, 15.09], [0.329, 1.157, 15.139], [-2.174, 8.327, 15.198], [-4.771, 7.612, 15.27], [-3.454, 3.67, 15.308], [-0.772, 4.263, 15.438], [1.333, 3.565, 16.349], [-5.537, 5.124, 16.252], [-0.501, 6.778, 16.29], [3.023, 6.195, 17.366], [-3.464, 8.037, 17.396], [-2.289, 4.364, 17.452], [0.976, 7.46, 18.358], [-4.201, 5.741, 18.392], [2.282, 3.911, 18.616], [-2.867, 10.246, 18.581], [-0.319, 3.046, 18.465], [-1.631, 6.645, 18.61], [-0.869, 8.908, 19.586], [-6.112, 7.095, 19.602], [0.327, 5.295, 19.594], [-4.162, 9.799, 20.786], [-1.608, 2.56, 20.644], [-3.021, 6.144, 20.7], [-2.231, 8.4, 21.811], [0.293, 1.19, 21.775], [-0.998, 4.872, 21.776], [-4.831, 7.536, 21.862], [1.574, 5.755, 21.802], [-3.53, 3.888, 21.812], [-5.588, 5.226, 22.906], [0.948, 3.483, 22.833], [-0.326, 7.078, 22.981], [-3.419, 7.992, 24.037], [2.865, 6.176, 24.024], [-2.263, 4.369, 23.996], [-4.211, 5.738, 25.001], [2.264, 3.874, 25.042], [0.954, 7.562, 25.154]]}}, {"contact_face": "(001)", "contact_strains_percent": [2.3, -4.3], "area_angstrom2": 105.0, "formula": "Ga75Ge50P75Pt60", "electron_barrier_eV": 1.41, "hole_barrier_eV": 0.83, "interface_energy_J_per_m2": 0.72, "k_mesh": [4, 2, 1], "largest_force_eV_per_angstrom": 0.066, "relaxation_settled": true, "thickest_mixed_layer_angstrom": 1.4, "contact_atoms": 110, "contact_atoms_over_3.6_angstrom_from_the_semiconductors": 78, "structure_from_the_learned_potential": {"lattice_angstrom": [[3.854, 5.45, 0.0], [-11.561, 10.9, 0.0], [0.695, 0.414, 46.319]], "species": ["Pt", "Pt", "Pt", "Pt", "Pt", "Ge", "Ge", "Ge", "Ge", "Ge", "Ge", "Ge", "Ge", "Ge", "Ge", "Pt", "Pt", "Pt", "Pt", "Pt", "Pt", "Pt", "Pt", "Pt", "Pt", "P", "P", "Ga", "Ga", "P", "Ga", "P", "Ga", "P", "Ga", "Ga", "Ga", "Ga", "P", "Ga", "P", "P", "P", "P", "Ga", "P", "P", "P", "P", "Ga", "Ga", "Ga", "Ga", "P", "Ga", "Ga", "Ga", "Ga", "Ga", "Ga", "P", "P", "P", "P", "P", "Ga", "P", "Ga", "P", "Ga", "P", "Ga", "P", "Ga", "P", "Ga", "P", "Ga", "P", "Ga", "P", "Ga", "P", "Ga", "P", "Ga", "P", "Ga", "P", "Ga", "P", "Ga", "P", "Ga", "P", "Ga", "P", "Ga", "P", "Ga", "P", "Ga", "P", "Ga", "P", "Ga", "P", "Ga", "P", "Ga", "P", "Ga", "P", "Ga", "P", "Ga", "P", "Ga", "P", "Ga", "P", "Ga", "P", "Ga", "P", "Ga", "P", "Ga", "P", "Ga", "P", "Ga", "P", "Ga", "P", "P", "P", "P", "P", "P", "Ga", "Ga", "Ga", "Ga", "Ga", "Ga", "Ga", "Ga", "Ga", "P", "Ga", "P", "P", "P", "P", "P", "P", "P", "Ga", "P", "Ga", "Ga", "P", "Ga", "Ga", "Pt", "P", "Ga", "Ga", "Ga", "P", "P", "Ga", "P", "P", "Ga", "Pt", "Pt", "Pt", "Pt", "Pt", "Pt", "Pt", "Pt", "Pt", "Ge", "Ge", "Ge", "Ge", "Ge", "Ge", "Ge", "Ge", "Ge", "Ge", "Pt", "Pt", "Pt", "Pt", "Pt", "Pt", "Pt", "Pt", "Pt", "Pt", "Ge", "Ge", "Ge", "Ge", "Ge", "Ge", "Ge", "Ge", "Ge", "Ge", "Pt", "Pt", "Pt", "Pt", "Pt", "Pt", "Pt", "Pt", "Pt", "Pt", "Ge", "Ge", "Ge", "Ge", "Ge", "Ge", "Ge", "Ge", "Ge", "Ge", "Pt", "Pt", "Pt", "Pt", "Pt", "Pt", "Pt", "Pt", "Pt", "Pt", "Ge", "Ge", "Ge", "Ge", "Ge", "Ge", "Ge", "Ge", "Ge", "Ge", "Pt", "Pt", "Pt", "Pt", "Pt"], "cartesian_positions_angstrom": [[-2.005, 8.867, -18.272], [-8.964, 9.681, -18.262], [-0.451, 5.452, -18.133], [0.954, 2.091, -18.166], [-3.743, 12.063, -18.101], [1.892, 4.377, -17.538], [-8.276, 12.027, -17.417], [0.575, 7.779, -17.407], [-6.484, 8.754, -17.372], [-4.954, 5.732, -17.357], [-2.219, 4.881, -16.438], [-5.43, 11.289, -16.392], [-0.585, 1.333, -16.333], [-5.999, 14.583, -16.035], [-2.809, 8.557, -15.993], [-0.97, 6.949, -15.649], [0.505, 3.7, -15.496], [-8.306, 15.274, -15.459], [-2.903, 10.951, -15.388], [-5.104, 9.107, -15.256], [-7.308, 12.483, -15.167], [-2.205, 2.803, -15.156], [-3.925, 6.382, -15.132], [-7.748, 8.155, -15.073], [-9.989, 11.485, -15.008], [-9.376, 13.555, -14.159], [-5.803, 7.23, -13.963], [-7.875, 10.343, -13.966], [-3.271, 4.467, -13.654], [-5.531, 12.66, -13.577], [0.06, 5.255, -13.596], [-2.002, 6.606, -13.514], [-4.334, 10.637, -13.388], [1.832, 6.84, -13.304], [3.757, 5.554, -13.272], [-9.599, 13.807, -11.691], [-5.825, 8.106, -11.654], [-1.948, 8.052, -11.62], [-7.629, 9.663, -11.653], [-5.691, 13.76, -11.524], [-0.064, 4.063, -11.522], [-3.865, 9.433, -11.482], [-3.896, 3.961, -11.474], [-7.626, 15.073, -11.425], [-1.951, 2.638, -11.349], [-9.589, 12.338, -9.758], [-5.816, 6.783, -9.686], [-5.725, 12.31, -9.654], [-1.949, 6.763, -9.639], [-7.663, 10.984, -9.693], [-3.886, 5.435, -9.635], [-3.866, 10.865, -9.602], [-0.011, 5.41, -9.602], [1.928, 6.748, -9.473], [-7.644, 16.416, -9.526], [-9.601, 13.647, -7.758], [-5.796, 8.175, -7.747], [-1.94, 8.15, -7.716], [-5.739, 13.644, -7.704], [-1.939, 2.73, -7.633], [-7.688, 9.584, -7.762], [-3.877, 4.076, -7.701], [-3.862, 9.516, -7.688], [-0.0, 4.064, -7.68], [-7.663, 14.997, -7.664], [-7.694, 10.905, -5.791], [-5.765, 12.268, -5.785], [-3.869, 5.452, -5.779], [-1.932, 6.8, -5.781], [-3.852, 10.898, -5.772], [-5.79, 6.821, -5.802], [-11.54, 10.915, -5.756], [-9.615, 12.277, -5.812], [0.0, 5.445, -5.77], [1.927, 6.799, -5.742], [-5.781, 13.625, -3.854], [-7.708, 9.538, -3.854], [-1.927, 8.175, -3.854], [-3.854, 4.088, -3.854], [-5.781, 8.175, -3.854], [-3.854, 9.538, -3.854], [1.927, 2.725, -3.854], [-7.708, 14.988, -3.854], [-1.927, 2.725, -3.854], [0.0, 4.088, -3.854], [-7.708, 10.9, -1.927], [-5.781, 12.262, -1.927], [-3.854, 5.45, -1.927], [-1.927, 6.812, -1.927], [-3.854, 10.9, -1.927], [-5.781, 6.812, -1.927], [0.0, 0.0, -1.927], [-9.634, 12.262, -1.927], [0.0, 5.45, -1.927], [1.927, 6.812, -1.927], [-5.781, 13.625, 0.0], [-7.708, 9.538, 0.0], [-1.927, 8.175, 0.0], [-3.854, 4.088, 0.0], [-5.781, 8.175, 0.0], [-3.854, 9.538, 0.0], [1.927, 2.725, 0.0], [-7.708, 14.988, 0.0], [-1.927, 2.725, 0.0], [0.0, 4.088, 0.0], [-7.708, 10.9, 1.927], [-5.781, 12.262, 1.927], [-3.854, 5.45, 1.927], [-1.927, 6.812, 1.927], [-3.854, 10.9, 1.927], [-5.781, 6.812, 1.927], [-11.561, 10.9, 1.927], [-9.634, 12.262, 1.927], [0.0, 5.45, 1.927], [1.927, 6.812, 1.927], [-5.781, 13.625, 3.854], [-7.708, 9.538, 3.854], [-1.927, 8.175, 3.854], [-3.854, 4.088, 3.854], [-5.781, 8.175, 3.854], [-3.854, 9.538, 3.854], [1.927, 2.725, 3.854], [-7.708, 14.988, 3.854], [-1.927, 2.725, 3.854], [0.0, 4.088, 3.854], [-7.703, 10.914, 5.764], [-5.772, 12.271, 5.802], [-3.865, 5.447, 5.777], [-1.942, 6.813, 5.792], [-3.851, 10.898, 5.794], [-5.784, 6.82, 5.788], [-11.562, 10.893, 5.778], [-9.638, 12.258, 5.773], [-0.016, 5.449, 5.773], [1.919, 6.794, 5.755], [-0.023, 4.068, 7.676], [-7.71, 14.965, 7.695], [-3.875, 4.064, 7.684], [-7.701, 9.564, 7.687], [-3.855, 9.55, 7.744], [-1.943, 2.702, 7.675], [-9.653, 13.622, 7.698], [-5.782, 8.192, 7.719], [-5.763, 13.638, 7.742], [-1.948, 8.156, 7.747], [-7.705, 10.972, 9.57], [-7.725, 16.328, 9.61], [-3.894, 5.436, 9.593], [-0.035, 5.401, 9.61], [1.898, 6.761, 9.566], [-3.835, 10.915, 9.685], [-9.669, 12.268, 9.632], [-1.963, 6.762, 9.667], [-5.784, 6.835, 9.652], [-5.751, 12.283, 9.704], [-3.894, 3.984, 11.432], [-7.647, 9.607, 11.454], [-7.721, 14.912, 11.524], [-1.935, 2.668, 11.488], [-0.071, 4.106, 11.574], [-9.721, 13.639, 11.563], [-5.738, 8.204, 11.581], [-3.807, 9.538, 11.608], [-5.702, 13.708, 11.608], [-1.938, 8.065, 11.649], [-0.438, 5.742, 13.232], [1.704, 6.569, 13.232], [-7.73, 16.2, 13.469], [-7.911, 10.872, 13.386], [-4.336, 5.014, 13.45], [-9.776, 12.316, 13.509], [-5.542, 7.023, 13.618], [-4.035, 10.128, 13.901], [-1.801, 7.398, 14.05], [-5.396, 13.322, 14.027], [-0.386, 3.884, 14.731], [-6.106, 11.311, 15.04], [-3.912, 7.934, 15.12], [-3.508, 12.231, 15.051], [-2.513, 5.186, 15.178], [-7.232, 14.3, 15.24], [-1.165, 1.546, 15.276], [-8.245, 9.522, 15.487], [-1.275, 9.168, 15.538], [1.57, 2.597, 15.56], [-5.891, 9.019, 16.223], [-8.055, 12.073, 16.293], [0.967, 8.358, 16.331], [2.589, 4.785, 16.363], [-4.33, 5.99, 16.663], [-4.843, 11.681, 17.27], [-1.267, 5.359, 17.373], [-6.103, 14.861, 17.405], [-2.927, 8.485, 17.413], [-0.088, 1.904, 17.482], [-2.477, 10.897, 17.974], [0.925, 4.135, 18.117], [-7.48, 8.32, 18.081], [-0.565, 7.62, 18.18], [-9.336, 11.735, 18.312], [-4.945, 9.632, 18.757], [-6.48, 12.86, 18.856], [-8.044, 16.139, 18.87], [-1.809, 3.299, 18.844], [-3.182, 6.423, 18.917], [-5.671, 7.312, 19.516], [-7.41, 10.488, 19.43], [-8.851, 13.832, 19.545], [1.223, 6.317, 19.461], [-0.421, 9.716, 19.511], [-3.257, 10.343, 20.445], [-4.715, 13.487, 20.477], [-10.21, 11.352, 20.649], [-0.069, 3.811, 20.541], [-1.498, 7.144, 20.595], [-4.07, 8.044, 21.263], [-5.752, 11.226, 21.194], [-7.202, 14.48, 21.284], [-1.015, 1.525, 21.276], [-2.527, 4.841, 21.285], [-6.794, 6.888, 21.902], [-8.385, 10.091, 21.916], [-9.899, 13.457, 21.984], [0.224, 5.873, 21.926], [-1.443, 9.251, 21.915], [-4.278, 6.018, 22.676], [-5.868, 9.193, 22.623], [-7.48, 12.399, 22.62], [2.612, 4.863, 22.637], [1.072, 8.222, 22.619], [-4.67, 11.661, 23.567], [-6.204, 14.906, 23.662], [-0.038, 1.913, 23.691], [-1.49, 5.238, 23.641], [-3.06, 8.496, 23.656], [-2.149, 10.814, 24.363], [-7.567, 8.487, 24.308], [-9.137, 11.758, 24.37], [0.893, 4.234, 24.37], [-0.587, 7.558, 24.339], [-4.836, 9.655, 25.015], [-6.419, 12.812, 24.979], [-7.958, 16.165, 25.016], [-1.788, 3.186, 25.042], [-3.216, 6.434, 25.042], [-5.842, 7.379, 25.79], [-7.336, 10.536, 25.703], [-8.936, 13.841, 25.712], [1.148, 6.303, 25.745], [-0.345, 9.63, 25.71], [-3.192, 10.365, 26.814], [-4.819, 13.51, 26.744], [-10.127, 11.292, 26.81], [-0.115, 3.809, 26.806], [-1.62, 7.145, 26.841], [-4.114, 8.04, 27.36], [-5.662, 11.216, 27.435], [-7.24, 14.437, 27.346], [-0.976, 1.462, 27.396], [-2.508, 4.828, 27.47]]}, "structure_relaxed_in_r2scan": {"lattice_angstrom": [[3.854, 5.45, 0.0], [-11.561, 10.9, 0.0], [0.659, 0.421, 46.338]], "species": ["Pt", "Pt", "Pt", "Pt", "Pt", "Ge", "Ge", "Ge", "Ge", "Ge", "Ge", "Ge", "Ge", "Ge", "Ge", "Pt", "Pt", "Pt", "Pt", "Pt", "Pt", "Pt", "Pt", "Pt", "Pt", "P", "P", "Ga", "Ga", "P", "Ga", "P", "Ga", "P", "Ga", "Ga", "Ga", "Ga", "P", "Ga", "P", "P", "P", "P", "Ga", "P", "P", "P", "P", "Ga", "Ga", "Ga", "Ga", "P", "Ga", "Ga", "Ga", "Ga", "Ga", "Ga", "P", "P", "P", "P", "P", "Ga", "P", "Ga", "P", "Ga", "P", "Ga", "P", "Ga", "P", "Ga", "P", "Ga", "P", "Ga", "P", "Ga", "P", "Ga", "P", "Ga", "P", "Ga", "P", "Ga", "P", "Ga", "P", "Ga", "P", "Ga", "P", "Ga", "P", "Ga", "P", "Ga", "P", "Ga", "P", "Ga", "P", "Ga", "P", "Ga", "P", "Ga", "P", "Ga", "P", "Ga", "P", "Ga", "P", "Ga", "P", "Ga", "P", "Ga", "P", "Ga", "P", "Ga", "P", "Ga", "P", "Ga", "P", "Ga", "P", "P", "P", "P", "P", "P", "Ga", "Ga", "Ga", "Ga", "Ga", "Ga", "Ga", "Ga", "Ga", "P", "Ga", "P", "P", "P", "P", "P", "P", "P", "Ga", "P", "Ga", "Ga", "P", "Ga", "Ga", "Pt", "P", "Ga", "Ga", "Ga", "P", "P", "Ga", "P", "P", "Ga", "Pt", "Pt", "Pt", "Pt", "Pt", "Pt", "Pt", "Pt", "Pt", "Ge", "Ge", "Ge", "Ge", "Ge", "Ge", "Ge", "Ge", "Ge", "Ge", "Pt", "Pt", "Pt", "Pt", "Pt", "Pt", "Pt", "Pt", "Pt", "Pt", "Ge", "Ge", "Ge", "Ge", "Ge", "Ge", "Ge", "Ge", "Ge", "Ge", "Pt", "Pt", "Pt", "Pt", "Pt", "Pt", "Pt", "Pt", "Pt", "Pt", "Ge", "Ge", "Ge", "Ge", "Ge", "Ge", "Ge", "Ge", "Ge", "Ge", "Pt", "Pt", "Pt", "Pt", "Pt", "Pt", "Pt", "Pt", "Pt", "Pt", "Ge", "Ge", "Ge", "Ge", "Ge", "Ge", "Ge", "Ge", "Ge", "Ge", "Pt", "Pt", "Pt", "Pt", "Pt"], "cartesian_positions_angstrom": [[-1.838, 8.768, -18.223], [-8.87, 9.679, -18.261], [-0.475, 5.433, -18.149], [0.924, 2.076, -18.162], [-3.672, 12.006, -18.124], [1.865, 4.373, -17.534], [-8.321, 12.003, -17.374], [0.609, 7.736, -17.409], [-6.481, 8.752, -17.384], [-4.997, 5.67, -17.32], [-2.182, 4.863, -16.435], [-5.378, 11.337, -16.399], [-0.593, 1.314, -16.314], [-5.978, 14.627, -16.06], [-2.916, 8.638, -16.023], [-1.093, 7.064, -15.752], [0.481, 3.705, -15.511], [-8.286, 15.213, -15.483], [-2.906, 10.987, -15.332], [-5.202, 9.136, -15.244], [-7.293, 12.487, -15.172], [-2.246, 2.784, -15.156], [-3.92, 6.403, -15.101], [-7.818, 8.122, -15.079], [-9.989, 11.536, -15.018], [-9.423, 13.593, -14.154], [-5.795, 7.238, -13.951], [-7.837, 10.338, -13.993], [-3.284, 4.467, -13.682], [-5.556, 12.64, -13.546], [0.013, 5.208, -13.568], [-1.962, 6.651, -13.581], [-4.385, 10.616, -13.376], [1.777, 6.802, -13.3], [3.737, 5.561, -13.321], [-9.593, 13.814, -11.679], [-5.836, 8.095, -11.643], [-1.951, 8.065, -11.65], [-7.634, 9.663, -11.661], [-5.694, 13.771, -11.511], [-0.07, 4.038, -11.5], [-3.876, 9.429, -11.475], [-3.894, 3.974, -11.495], [-7.628, 15.098, -11.449], [-1.966, 2.623, -11.365], [-9.583, 12.339, -9.757], [-5.816, 6.781, -9.677], [-5.732, 12.314, -9.651], [-1.95, 6.775, -9.662], [-7.663, 10.973, -9.698], [-3.885, 5.438, -9.646], [-3.871, 10.866, -9.604], [-0.025, 5.409, -9.601], [1.916, 6.749, -9.483], [-7.649, 16.428, -9.544], [-9.602, 13.652, -7.762], [-5.799, 8.171, -7.744], [-1.941, 8.152, -7.73], [-5.743, 13.643, -7.706], [-1.946, 2.725, -7.638], [-7.688, 9.584, -7.761], [-3.876, 4.082, -7.71], [-3.864, 9.518, -7.688], [-0.007, 4.064, -7.68], [-7.663, 15.007, -7.681], [-7.696, 10.904, -5.794], [-5.767, 12.271, -5.784], [-3.869, 5.449, -5.784], [-1.933, 6.806, -5.788], [-3.855, 10.894, -5.774], [-5.792, 6.821, -5.797], [-11.543, 10.912, -5.763], [-9.617, 12.281, -5.812], [-0.004, 5.444, -5.772], [1.925, 6.8, -5.744], [-5.781, 13.625, -3.854], [-7.708, 9.538, -3.854], [-1.927, 8.175, -3.854], [-3.854, 4.088, -3.854], [-5.781, 8.175, -3.854], [-3.854, 9.538, -3.854], [1.927, 2.725, -3.854], [-7.708, 14.988, -3.854], [-1.927, 2.725, -3.854], [0.0, 4.088, -3.854], [-7.708, 10.9, -1.927], [-5.781, 12.262, -1.927], [-3.854, 5.45, -1.927], [-1.927, 6.812, -1.927], [-3.854, 10.9, -1.927], [-5.781, 6.812, -1.927], [0.0, 0.0, -1.927], [-9.634, 12.262, -1.927], [0.0, 5.45, -1.927], [1.927, 6.812, -1.927], [-5.781, 13.625, 0.0], [-7.708, 9.538, 0.0], [-1.927, 8.175, 0.0], [-3.854, 4.088, 0.0], [-5.781, 8.175, 0.0], [-3.854, 9.538, 0.0], [1.927, 2.725, 0.0], [-7.708, 14.988, 0.0], [-1.927, 2.725, 0.0], [0.0, 4.088, 0.0], [-7.708, 10.9, 1.927], [-5.781, 12.262, 1.927], [-3.854, 5.45, 1.927], [-1.927, 6.812, 1.927], [-3.854, 10.9, 1.927], [-5.781, 6.812, 1.927], [-11.561, 10.9, 1.927], [-9.634, 12.262, 1.927], [0.0, 5.45, 1.927], [1.927, 6.812, 1.927], [-5.781, 13.625, 3.854], [-7.708, 9.538, 3.854], [-1.927, 8.175, 3.854], [-3.854, 4.088, 3.854], [-5.781, 8.175, 3.854], [-3.854, 9.538, 3.854], [1.927, 2.725, 3.854], [-7.708, 14.988, 3.854], [-1.927, 2.725, 3.854], [0.0, 4.088, 3.854], [-7.705, 10.916, 5.766], [-5.774, 12.279, 5.801], [-3.866, 5.45, 5.775], [-1.943, 6.819, 5.79], [-3.854, 10.904, 5.789], [-5.783, 6.826, 5.788], [-11.563, 10.899, 5.775], [-9.639, 12.267, 5.777], [-0.018, 5.453, 5.772], [1.917, 6.802, 5.76], [-0.026, 4.083, 7.683], [-7.71, 14.984, 7.698], [-3.875, 4.078, 7.687], [-7.698, 9.581, 7.697], [-3.855, 9.567, 7.738], [-1.946, 2.715, 7.675], [-9.654, 13.637, 7.698], [-5.781, 8.203, 7.713], [-5.762, 13.653, 7.74], [-1.953, 8.173, 7.734], [-7.7, 10.998, 9.578], [-7.719, 16.355, 9.61], [-3.903, 5.447, 9.598], [-0.039, 5.445, 9.602], [1.903, 6.791, 9.576], [-3.839, 10.938, 9.671], [-9.663, 12.298, 9.635], [-1.974, 6.786, 9.654], [-5.786, 6.858, 9.648], [-5.749, 12.314, 9.706], [-3.913, 4.009, 11.446], [-7.654, 9.647, 11.466], [-7.709, 14.954, 11.522], [-1.938, 2.71, 11.485], [-0.074, 4.131, 11.543], [-9.712, 13.688, 11.551], [-5.747, 8.247, 11.56], [-3.821, 9.592, 11.61], [-5.686, 13.731, 11.622], [-1.976, 8.096, 11.622], [-0.373, 5.757, 13.223], [1.753, 6.616, 13.231], [-7.69, 16.26, 13.46], [-7.911, 10.894, 13.417], [-4.372, 5.025, 13.47], [-9.753, 12.378, 13.488], [-5.536, 7.077, 13.597], [-4.027, 10.166, 13.918], [-1.81, 7.352, 13.994], [-5.442, 13.337, 14.024], [-0.444, 3.854, 14.651], [-6.094, 11.31, 15.027], [-3.912, 7.97, 15.117], [-3.521, 12.33, 15.024], [-2.5, 5.213, 15.15], [-7.254, 14.363, 15.217], [-1.139, 1.546, 15.304], [-8.335, 9.578, 15.529], [-1.287, 9.104, 15.49], [1.549, 2.641, 15.547], [-5.947, 9.021, 16.197], [-7.979, 12.204, 16.315], [0.938, 8.326, 16.319], [2.571, 4.818, 16.396], [-4.376, 5.987, 16.571], [-4.778, 11.651, 17.272], [-1.363, 5.28, 17.388], [-6.189, 14.833, 17.425], [-2.958, 8.464, 17.401], [-0.002, 1.86, 17.496], [-2.355, 10.83, 18.036], [0.92, 4.156, 18.104], [-7.47, 8.337, 18.1], [-0.596, 7.544, 18.138], [-9.258, 11.657, 18.258], [-4.885, 9.654, 18.818], [-6.415, 12.856, 18.886], [-8.001, 16.135, 18.918], [-1.766, 3.218, 18.853], [-3.275, 6.421, 18.919], [-5.696, 7.322, 19.534], [-7.325, 10.487, 19.442], [-8.843, 13.793, 19.519], [1.193, 6.28, 19.459], [-0.39, 9.618, 19.5], [-3.207, 10.318, 20.501], [-4.693, 13.509, 20.511], [-10.157, 11.33, 20.637], [-0.066, 3.763, 20.546], [-1.542, 7.078, 20.554], [-4.093, 8.023, 21.299], [-5.707, 11.231, 21.243], [-7.21, 14.483, 21.274], [-1.054, 1.462, 21.268], [-2.57, 4.793, 21.268], [-6.799, 6.86, 21.94], [-8.362, 10.089, 21.95], [-9.902, 13.408, 21.973], [0.156, 5.819, 21.92], [-1.433, 9.142, 21.928], [-4.312, 5.971, 22.678], [-5.869, 9.201, 22.653], [-7.453, 12.425, 22.635], [2.607, 4.84, 22.638], [1.067, 8.173, 22.614], [-4.639, 11.649, 23.636], [-6.178, 14.904, 23.676], [-0.014, 1.862, 23.683], [-1.51, 5.18, 23.654], [-3.072, 8.444, 23.684], [-2.121, 10.746, 24.396], [-7.55, 8.504, 24.323], [-9.098, 11.788, 24.379], [0.921, 4.219, 24.347], [-0.613, 7.54, 24.309], [-4.823, 9.641, 25.064], [-6.403, 12.826, 25.016], [-7.912, 16.134, 25.036], [-1.757, 3.114, 25.028], [-3.255, 6.376, 25.055], [-5.856, 7.335, 25.798], [-7.323, 10.542, 25.724], [-8.948, 13.842, 25.754], [1.092, 6.272, 25.734], [-0.333, 9.55, 25.751], [-3.167, 10.27, 26.9], [-4.824, 13.52, 26.792], [-10.146, 11.275, 26.867], [-0.127, 3.775, 26.807], [-1.684, 7.111, 26.849], [-4.149, 7.968, 27.401], [-5.636, 11.227, 27.458], [-7.281, 14.404, 27.425], [-1.033, 1.397, 27.374], [-2.458, 4.761, 27.458]]}}], "notes_on_the_results": {"notes": ["the search could add or remove atoms at the chemical potentials given, as if from a reservoir, and the interface energy includes what that gained; had the two crystals been their only source, with pure elements left over, the same cells would give 0.91 J/m², or less if those elements reacted in turn"]}, "run_times": ["structure search with the learned potential PET-MAD, 4 runs (92 to 260 atoms): 497 to 1,892 s each on 16 vCPUs (AMD EPYC).", "r²SCAN relaxation in our DFT code, 2 runs (92 to 144 atoms): 99 to 122 s each on 16 vCPUs (AMD EPYC).", "r²SCAN single point in our DFT code (92 atoms): 232 s on 16 vCPUs (AMD EPYC).", "r²SCAN single point in our DFT code (144 atoms): 242 s on 16 vCPUs (AMD EPYC).", "r²SCAN relaxation in our DFT code (260 atoms): 307 s on 60 vCPUs (Intel Xeon).", "r²SCAN single point in our DFT code (260 atoms): 217 s on 60 vCPUs (AMD EPYC)."]}